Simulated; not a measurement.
{"material": "amorphous SiO₂/largely crystalline HfO₂ with an oxide layer of Li, at 10.9×10¹⁴ cations/cm²", "family": "thinner and thicker dipole layers between amorphous silica and largely crystalline hafnia", "design": {"dopant": "Li", "codopant": null, "share": 50, "cations": 12}, "added_cations_1e14_per_cm2": {"Li": 10.88}, "method": "Learned potentials made this structure. NEP89 quenched the two films, and PET-MAD relaxed them, and then, with every mass set to 25 u, melted the middle of the stack at 5000 K, held it at 3200 K for 4.5 ps, cooled it to 1400 K in 9 ps and then to 100 K, and relaxed it. r²SCAN at 500 eV (PAW, Γ point, dipole correction) then relaxed it for up to 12 steps, towards 0.12 eV/Å. Atoms tagged 0 stayed where the potentials put them, and those tagged 2 moved as one body. The undoped stacks' and crystalline oxides' values were calculated beforehand in the DFT code, with the same PAW files. A threshold shift is the vacuum step of a blank, which is the same stack with a layer of HfO₂, less this stack's. The blank's layer has as many cations as this one. What HSE06 adds to the blank is taken from a blank with eight. No cell was tested for whether bonds still join the silica to the hafnia.", "check_against_measurements": "At this dose the method failed its check. With La, Al and Y, mean shifts from the blank were 0.37 V off, where predicting no shift gives 0.29, though the three came out in the measured order. From the stack with no layer, which wasn't the check's zero, they were 0.20 V off. The measured values were interpolated or scaled from other doses, and the other elements and quantities are unchecked at this one. No measured shift was compared for Li.", "limits": "There is no silicon channel, gate metal or fixed charge, and the layer was put at the interface by hand. The potentials have no explicit long-range electrostatics. PET-MAD's energies favour large dipoles more than r²SCAN's do, so it probably exaggerates differences between layers. The slab's free faces can set its gap. The melt's height is fixed by an assumed volume for each oxide, which the added thickness mostly repeats.", "note": "This is one small glass. Its step scatters from glass to glass by 0.6 to 1.2 V, depending on the layer, so only the mean of many is a prediction. A state's shares are as the DFT code divides it among the atoms, and another division would give other shares.", "zero_of_the_shifts": "The blank only adds HfO₂ to HfO₂, which should shift nothing, yet its vacuum step lies 0.41 ± 0.05 V from that of the stack with no layer, for an unknown cause. So the zero of these shifts is unsure by about that much, and those from the blank were mostly more negative than the measured ones.", "threshold_shift_of_all_cells_V": {"mean": -1.073, "standard_error": 0.085, "cells": 125, "mean_from_the_stack_with_no_layer": -0.671}, "r2SCAN": {"vacuum_step_hafnia_less_silica_eV": -0.719, "slab_gap_eV": 4.564, "highest_filled_state_shares": {"O": 0.95, "Si": 0.0, "Hf": 0.04, "Li": 0.0}, "lowest_empty_state_shares": {"O": 0.54, "Si": 0.1, "Hf": 0.09, "Li": 0.28}, "threshold_shift_V": -0.426, "largest_force_left_eV_per_angstrom": 0.694, "dopants": {"Li": {"effective_coordination_number": 3.0, "oxygen_bond_angstrom": 1.961, "share_of_its_oxygens_on_Si": 0.45, "share_of_its_oxygens_on_Hf": 0.68}}, "Si_O_Si_bridges": 45, "oxygens_on_one_Si": 7, "O_O_bonds": 0}, "structure_from_the_learned_potentials": {"cell_angstrom": [10.5, 10.5, 27.0], "elements": "O Si Si O O Si Si O O Si O O Si O O O O O Si O O O O O O O O O Si O O Si O O O Si Si O O O Si O O O Si O O Si O O Si Si Si O Si O O O O Si O O Si Si Si O Si Si O O O O O O Hf O Hf Hf O O O O Hf Hf O Hf O O O O O O Hf Hf O O Hf Hf O O Hf O O Hf Hf O O O O Hf Hf O O Hf O O Hf O O O O O Hf O O Hf O Hf O Hf O O O O Hf O O O Hf O O O O Hf Li Li Li O Li O Li Li O Li O Li Li Li O Li Li O", "tags": "011101000001011010001111010101010000000011110111101000111001010111011001112211222121221112221211221122122221111211211122121212111222221211221121111111111111111111", "positions_angstrom": [[0.079, 10.281, 7.387], [6.305, 1.896, 11.137], [7.404, 5.526, 10.706], [1.1, 3.812, 9.59], [1.404, 2.57, 7.183], [6.746, 3.344, 8.815], [5.028, 10.358, 6.751], [2.867, 2.865, 5.073], [10.083, 4.404, 7.406], [9.795, 4.608, 5.795], [2.537, 8.238, 8.155], [7.49, 4.717, 9.285], [1.362, 2.436, 5.562], [8.537, 9.337, 9.21], [3.571, 9.315, 10.299], [9.0, 10.304, 5.228], [8.313, 5.014, 11.897], [5.268, 10.115, 8.33], [1.043, 3.939, 7.983], [8.203, 4.44, 5.444], [8.034, 7.031, 10.406], [5.786, 5.572, 11.121], [0.274, 2.546, 11.92], [0.932, 8.784, 10.019], [4.459, 1.349, 6.448], [9.87, 0.188, 12.207], [0.972, 0.906, 5.171], [1.747, 0.533, 11.096], [0.024, 10.211, 5.749], [0.871, 5.219, 12.025], [4.045, 9.175, 6.218], [4.66, 4.423, 10.531], [6.815, 3.069, 7.227], [0.403, 8.743, 5.228], [2.076, 5.134, 7.588], [9.358, 0.05, 8.439], [3.682, 5.298, 7.81], [0.218, 3.483, 5.034], [10.279, 6.094, 5.345], [7.656, 1.917, 5.108], [2.101, 9.432, 10.985], [2.805, 7.36, 14.539], [5.322, 3.072, 11.698], [3.111, 4.258, 11.195], [0.621, 7.326, 5.968], [4.034, 5.516, 9.361], [5.22, 0.697, 10.782], [5.011, 9.858, 9.88], [6.069, 8.675, 10.242], [2.228, 7.192, 5.758], [0.185, 1.164, 11.161], [4.264, 2.882, 5.919], [7.805, 0.562, 5.973], [8.265, 0.832, 7.518], [8.34, 0.055, 12.711], [7.269, 2.164, 9.838], [5.216, 3.412, 9.339], [6.435, 10.212, 5.969], [4.238, 3.925, 7.176], [3.365, 8.68, 13.734], [4.31, 6.599, 7.056], [1.42, 6.349, 9.8], [3.308, 7.849, 6.766], [1.642, 4.962, 10.658], [1.209, 7.644, 8.851], [10.002, 0.954, 9.665], [7.058, 3.302, 5.656], [7.703, 8.611, 10.393], [2.271, 8.706, 12.406], [5.545, 3.432, 5.039], [0.199, 7.421, 7.553], [7.345, 1.332, 12.272], [9.536, 7.234, 18.282], [4.373, 5.504, 16.191], [4.064, 3.69, 20.44], [0.182, 3.692, 21.914], [5.74, 8.955, 17.828], [2.965, 7.21, 16.67], [5.48, 5.444, 19.957], [2.95, 5.439, 20.152], [2.624, 0.188, 21.962], [7.878, 9.206, 11.895], [6.728, 1.939, 21.54], [0.384, 5.442, 17.815], [8.202, 5.44, 20.152], [6.729, 8.938, 21.54], [1.586, 3.664, 17.86], [1.635, 0.162, 18.118], [9.384, 5.461, 16.359], [7.874, 7.188, 21.964], [5.433, 3.692, 21.912], [5.477, 1.942, 19.954], [2.927, 3.64, 16.284], [1.479, 8.937, 21.542], [4.35, 1.976, 16.27], [9.593, 3.63, 18.257], [1.479, 5.438, 21.542], [4.066, 7.19, 20.441], [9.684, 8.882, 16.172], [6.794, 7.022, 17.755], [1.479, 1.939, 21.54], [0.183, 0.192, 21.913], [1.857, 1.76, 16.212], [9.316, 3.69, 20.44], [9.315, 7.191, 20.44], [0.182, 7.194, 21.916], [0.228, 1.943, 19.956], [9.761, 1.849, 16.231], [9.554, 0.146, 18.233], [8.293, 7.269, 16.421], [5.506, 5.408, 17.868], [2.951, 8.938, 20.152], [2.206, 3.692, 14.465], [8.51, 3.518, 16.36], [7.874, 0.188, 21.963], [1.758, 5.567, 16.27], [8.308, 0.163, 16.533], [4.36, 3.686, 18.294], [2.624, 7.186, 21.964], [2.95, 1.941, 20.151], [7.111, 9.028, 16.26], [8.201, 8.94, 20.152], [3.102, 0.137, 16.522], [2.625, 3.689, 21.966], [1.551, 7.178, 18.165], [9.314, 0.19, 20.439], [4.362, 0.2, 18.228], [5.71, 1.986, 17.728], [7.168, 1.846, 16.174], [4.064, 0.19, 20.439], [5.432, 0.194, 21.913], [0.23, 5.444, 19.958], [8.201, 1.941, 20.15], [5.432, 7.193, 21.915], [0.435, 8.924, 17.884], [0.229, 8.943, 19.956], [3.097, 10.126, 14.43], [4.39, 8.841, 16.384], [6.729, 5.438, 21.542], [5.479, 8.943, 19.957], [4.294, 7.164, 18.33], [6.822, 3.93, 17.475], [7.875, 3.688, 21.964], [0.542, 1.877, 17.85], [5.298, 6.629, 14.722], [9.828, 6.144, 11.697], [1.595, 3.63, 12.77], [8.165, 0.005, 14.281], [3.545, 1.854, 11.515], [6.861, 0.231, 18.032], [5.158, 7.484, 11.658], [0.791, 2.292, 14.81], [4.887, 8.299, 13.302], [9.317, 3.584, 12.64], [1.815, 8.94, 16.381], [1.892, 5.62, 14.323], [0.721, 9.017, 14.915], [6.591, 8.66, 14.382], [8.424, 3.603, 14.396], [7.317, 2.05, 14.261], [7.827, 5.269, 13.805], [7.267, 6.762, 14.79]]}, "structure_after_r2SCAN": {"cell_angstrom": [10.5, 10.5, 27.0], "elements": "O Si Si O O Si Si O O Si O O Si O O O O O Si O O O O O O O O O Si O O Si O O O Si Si O O O Si O O O Si O O Si O O Si Si Si O Si O O O O Si O O Si Si Si O Si Si O O O O O O Hf O Hf Hf O O O O Hf Hf O Hf O O O O O O Hf Hf O O Hf Hf O O Hf O O Hf Hf O O O O Hf Hf O O Hf O O Hf O O O O O Hf O O Hf O Hf O Hf O O O O Hf O O O Hf O O O O Hf Li Li Li O Li O Li Li O Li O Li Li Li O Li Li O", "tags": "011101000001011010001111010101010000000011110111101000111001010111011001112211222121221112221211221122122221111211211122121212111222221211221121111111111111111111", "positions_angstrom": [[0.079, 10.281, 7.387], [6.272, 1.87, 11.078], [7.396, 5.494, 10.613], [1.122, 3.847, 9.602], [1.404, 2.57, 7.183], [6.716, 3.309, 8.803], [5.028, 10.358, 6.751], [2.867, 2.865, 5.073], [10.083, 4.404, 7.406], [9.795, 4.608, 5.795], [2.537, 8.238, 8.155], [7.441, 4.705, 9.193], [1.362, 2.436, 5.562], [8.487, 9.284, 9.085], [3.482, 9.42, 10.252], [9.0, 10.304, 5.228], [8.288, 4.907, 11.788], [5.268, 10.115, 8.33], [1.043, 3.939, 7.983], [8.203, 4.44, 5.444], [8.006, 6.986, 10.297], [5.801, 5.545, 11.089], [-0.09, 2.372, 12.073], [0.84, 8.828, 9.905], [4.459, 1.349, 6.448], [9.749, -0.046, 12.322], [0.972, 0.906, 5.171], [1.555, 0.463, 11.201], [0.024, 10.211, 5.749], [0.944, 5.157, 12.055], [4.045, 9.175, 6.218], [4.683, 4.325, 10.561], [6.815, 3.069, 7.227], [0.403, 8.743, 5.228], [2.076, 5.134, 7.588], [9.358, 0.05, 8.439], [3.682, 5.298, 7.81], [0.218, 3.483, 5.034], [10.279, 6.094, 5.345], [7.656, 1.917, 5.108], [1.996, 9.437, 10.905], [2.824, 7.119, 14.244], [5.412, 3.096, 11.694], [3.162, 4.381, 11.217], [0.621, 7.326, 5.968], [4.093, 5.461, 9.342], [5.378, 0.557, 10.789], [4.973, 9.822, 9.864], [5.951, 8.522, 10.066], [2.228, 7.192, 5.758], [0.009, 1.01, 11.269], [4.264, 2.882, 5.919], [7.805, 0.562, 5.973], [8.265, 0.832, 7.518], [8.151, -0.08, 12.6], [7.278, 2.152, 9.809], [5.182, 3.32, 9.321], [6.435, 10.212, 5.969], [4.238, 3.925, 7.176], [3.241, 8.535, 13.49], [4.31, 6.599, 7.056], [1.468, 6.393, 9.832], [3.308, 7.849, 6.766], [1.711, 4.998, 10.66], [1.2, 7.643, 8.837], [9.885, 0.884, 9.744], [7.058, 3.302, 5.656], [7.591, 8.532, 10.208], [2.112, 8.549, 12.252], [5.545, 3.432, 5.039], [0.199, 7.421, 7.553], [7.38, 1.335, 12.207], [9.116, 6.94, 17.97], [3.984, 5.202, 15.902], [3.63, 3.384, 20.124], [-0.252, 3.386, 21.599], [5.338, 8.644, 17.549], [2.578, 6.919, 16.331], [5.045, 5.138, 19.641], [2.515, 5.133, 19.836], [2.189, -0.118, 21.647], [7.697, 9.175, 11.688], [6.293, 1.633, 21.225], [-0.03, 5.15, 17.49], [7.767, 5.134, 19.836], [6.294, 8.632, 21.225], [1.146, 3.396, 17.588], [1.198, -0.168, 17.81], [8.966, 5.163, 16.075], [7.439, 6.882, 21.648], [4.998, 3.386, 21.596], [5.042, 1.636, 19.639], [2.566, 3.414, 16.071], [1.044, 8.631, 21.226], [3.972, 1.669, 15.868], [9.176, 3.327, 17.957], [1.044, 5.132, 21.227], [3.631, 6.884, 20.126], [9.242, 8.607, 15.88], [6.375, 6.704, 17.438], [1.044, 1.633, 21.224], [-0.252, -0.114, 21.598], [1.439, 1.488, 15.933], [8.881, 3.384, 20.124], [8.88, 6.885, 20.125], [-0.253, 6.888, 21.601], [-0.207, 1.637, 19.641], [9.31, 1.55, 15.925], [9.142, -0.148, 17.937], [7.881, 6.983, 16.126], [5.106, 5.114, 17.577], [2.516, 8.632, 19.836], [2.224, 3.238, 14.148], [8.065, 3.227, 16.106], [7.439, -0.118, 21.647], [1.377, 5.244, 15.88], [7.874, -0.121, 16.29], [3.904, 3.363, 17.945], [2.189, 6.88, 21.649], [2.516, 1.635, 19.835], [6.684, 8.734, 16.0], [7.766, 8.634, 19.836], [2.666, -0.165, 16.288], [2.19, 3.383, 21.65], [1.131, 6.887, 17.79], [8.88, -0.116, 20.123], [3.929, -0.025, 17.929], [5.281, 1.674, 17.434], [6.727, 1.543, 15.92], [3.629, -0.116, 20.124], [4.997, -0.112, 21.597], [-0.205, 5.138, 19.642], [7.766, 1.635, 19.835], [4.997, 6.887, 21.6], [0.021, 8.616, 17.551], [-0.206, 8.637, 19.64], [3.003, 10.016, 14.19], [3.929, 8.589, 16.187], [6.294, 5.132, 21.226], [5.044, 8.637, 19.642], [3.863, 6.84, 18.015], [6.402, 3.612, 17.245], [7.44, 3.382, 21.649], [0.105, 1.588, 17.532], [4.92, 6.415, 14.414], [9.811, 5.856, 11.981], [1.286, 3.402, 12.617], [7.765, -0.28, 14.12], [3.524, 1.532, 13.883], [6.427, -0.069, 17.782], [5.004, 7.324, 11.374], [0.546, 1.941, 14.316], [4.748, 8.262, 12.982], [8.748, 3.24, 12.512], [1.369, 8.656, 15.939], [1.963, 5.345, 13.813], [0.106, 8.933, 14.592], [6.389, 8.469, 14.022], [7.854, 3.39, 14.184], [6.898, 1.813, 14.042], [7.322, 5.0, 13.482], [6.902, 6.528, 14.468]]}, "run_times": ["melt and quench of 2 cells with the learned potential PET-MAD, 64 runs (162 atoms): 2,382 to 5,534 s each on 4 vCPUs (AMD EPYC, Intel Xeon).", "r²SCAN relaxation, 125 runs (162 atoms): 84 to 815 s each on 16 vCPUs (AMD EPYC, Intel Xeon).", "HSE06 single point, 4 runs (162 atoms): 413 to 590 s each on 16 vCPUs (AMD EPYC)."]}